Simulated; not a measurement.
{"material": "AgMg(110) on Ta₂C(01−12) (anti-CdI₂ structure)", "family": "metal films on conducting carbides and nitrides", "design": {"metal": "AgMg(110)", "substrate": "Ta2C(01-12)"}, "interface": "AgMg(110) on Ta₂C(01−12) (anti-CdI₂ structure)", "metal_structure": "caesium chloride", "model": "A clean film on a clean face, at 0 K. It is strained to a common cell with at least six of its atoms to a layer, and never to a smaller one or a multiple of that, even where the two lattices match, so it usually meets the face at many different sites. The work of adhesion is the work to part them, or twice the metal's surface energy if that is less. The contact angle follows from it by the Young–Dupré equation.", "method": "r²SCAN+rVV10 with PAW at 450 eV, in the DFT code. The learned potential PET-MAD searched for the face's reconstruction and the film's placing, and DFT relaxed the lowest that it found, with the ceramic's lower half held and the film's outer layers rigid. There is no dipole correction. Each material's crystal and surface energy, and an insulator's band edges, were calculated once beforehand, and aren't among this design's timed runs.", "check_against_measurements": {"summary": "The work of adhesion was compared with published wetting, mostly read at second hand (Samsonov 1980, Xiao 1996, Nicholas 1998, Frage 2002, and others). Nearly all is of liquid drops, whose works were divided by 0.78, the median ratio of the liquids' measured tensions to the calculated surface energies. Only six pairs on these crystals were scored, too few for a verdict. Changes between Ag, Cu, Co and Ni on TiN were 0.89 J/m² off, against 1.68 for predicting none. The one change of substrate was 2.7 J/m² off, against a single doubtful angle for Co on ZrN, so the least change is supported only for a change of metal. On TiN and TiC, Ag, Cu, Co and Sn came out 0.5 to 1.2 J/m² too high. Pairs that reacted in the laboratory or were disputed were left out, though some are allowed here, such as Co on TiC. The angle was not scored, and the height is unchecked. Those six are all on the rock salt structure. Two that were found later, Cu on Mo₂C and Ag on Ti₂SnC, were missed by 0.1 and 0.2 J/m². The second was calculated to wet fully, so its value is just twice silver's surface energy. The other structures are unchecked, as are films of Sb, Bi and compounds.", "properties": {"work of adhesion": {"bar": "missed, with an error in a change of 1.30 J/m² where at most 0.45 was allowed, on 4 independent changes where 8 were needed", "least_change_taken_as_resolved": "1.5 J/m²"}}}, "warnings": ["The film is perfectly ordered, and none of its elements is let gather at a face. Its contact angle is only formal."], "caution": "Some of these results are doubtful; see the notes after them.", "work_of_adhesion_J_per_m2": 2.18, "work_to_part_J_per_m2": 2.55, "work_to_part_before_sides_relax_J_per_m2": 3.3, "work_to_part_by_PET_MAD_J_per_m2": 2.24, "given_back_as_sides_relax_J_per_m2": {"film": 0.65, "ceramic": 0.1}, "contact_angle_degrees": 0, "metal_surface_energy_J_per_m2": 1.09, "ceramic_surface_energy_mean_of_both_faces_J_per_m2": 3.46, "first_layer_above_highest_ceramic_atom_angstrom": 1.97, "first_layer_to_nearest_ceramic_atom": {"Ag–Ta": {"least_angstrom": 2.75, "mean_angstrom": 2.88, "film_atoms": 9, "film_atoms_near_the_least": 8, "near_means_within_angstrom": 0.35}, "Ag–C": {"least_angstrom": 2.48, "mean_angstrom": 3.37, "film_atoms": 9, "film_atoms_near_the_least": 2, "near_means_within_angstrom": 0.35}, "Mg–Ta": {"least_angstrom": 2.93, "mean_angstrom": 2.99, "film_atoms": 9, "film_atoms_near_the_least": 9, "near_means_within_angstrom": 0.35}, "Mg–C": {"least_angstrom": 2.33, "mean_angstrom": 3.16, "film_atoms": 9, "film_atoms_near_the_least": 4, "near_means_within_angstrom": 0.35}}, "in_the_top_angstrom_of_a_cell_of_the_bare_face": "2 Ta and 1 C", "area_angstrom2": 135.8, "film_principal_strains": [0.0147, -0.0271], "angle_as_laid_between_film_shortest_in_plane_bond_and_face_shortest_repeat_degrees": 25.2, "k_mesh": [3, 2, 1], "crystals": ["Ta₂C is indexed in P-3m1, with a = 3.103 Å, c = 4.933 Å, as DFT relaxed it. It started from the Crystallography Open Database's entry 8101059, which PET-MAD relaxed first.", "AgMg is indexed in Pm-3m, with a = 3.288 Å, as DFT relaxed it. It started from the Crystallography Open Database's entry 1509456, which PET-MAD relaxed first."], "structure_relaxed_by_PET_MAD": {"cell_angstrom": [[3.103, 7.295, 0.0], [-15.514, 7.295, 0.0], [0.0, 0.0, 28.094]], "elements": ["Ta", "Ta", "Ta", "Ta", "Ta", "Ta", "C", "C", "C", "C", "C", "C", "Ta", "Ta", "Ta", "Ta", "Ta", "Ta", "Ta", "Ta", "Ta", "Ta", "Ta", "Ta", "C", "C", "C", "C", "C", "C", "Ta", "Ta", "Ta", "Ta", "Ta", "Ta", "Ta", "Ta", "Ta", "Ta", "Ta", "Ta", "C", "C", "C", "C", "C", "C", "Ta", "Ta", "Ta", "Ta", "Ta", "Ta", "Ta", "Ta", "Ta", "Ta", "Ta", "Ta", "C", "C", "C", "C", "C", "C", "Ta", "Ta", "Ta", "Ta", "Ta", "Ta", "Ta", "Ta", "Ta", "Ta", "Ta", "Ta", "C", "C", "C", "C", "C", "C", "Ta", "Ta", "Ta", "Ta", "Ta", "Ta", "Mg", "Mg", "Mg", "Mg", "Mg", "Mg", "Mg", "Mg", "Mg", "Ag", "Ag", "Ag", "Ag", "Ag", "Ag", "Ag", "Ag", "Ag", "Mg", "Mg", "Mg", "Mg", "Mg", "Mg", "Mg", "Mg", "Mg", "Ag", "Ag", "Ag", "Ag", "Ag", "Ag", "Ag", "Ag", "Ag", "Mg", "Mg", "Mg", "Mg", "Mg", "Mg", "Mg", "Mg", "Mg", "Ag", "Ag", "Ag", "Ag", "Ag", "Ag", "Ag", "Ag", "Ag", "Mg", "Mg", "Mg", "Mg", "Mg", "Mg", "Mg", "Mg", "Mg", "Ag", "Ag", "Ag", "Ag", "Ag", "Ag", "Ag", "Ag", "Ag"], "positions_angstrom": [[-10.859, 12.717, 5.5], [-10.859, 5.422, 5.5], [-7.756, 5.422, 5.5], [-4.653, 5.422, 5.5], [1.553, 5.422, 5.5], [-1.55, 5.422, 5.5], [-12.41, 11.224, 5.597], [-9.307, 11.224, 5.597], [-6.204, 11.224, 5.597], [-6.204, 3.929, 5.597], [0.001, 3.929, 5.597], [-3.102, 3.929, 5.597], [-10.858, 9.789, 6.101], [-7.756, 9.789, 6.101], [-4.653, 9.789, 6.101], [-4.653, 2.494, 6.101], [-13.961, 9.789, 6.101], [-1.55, 2.494, 6.101], [-12.411, 7.457, 7.158], [-9.308, 7.457, 7.158], [-6.205, 7.457, 7.158], [-3.102, 7.457, 7.158], [0.001, 0.162, 7.158], [0.001, 7.457, 7.158], [-10.859, 13.24, 7.527], [-10.859, 5.945, 7.527], [-7.756, 5.945, 7.527], [-4.653, 5.945, 7.527], [1.552, 5.945, 7.527], [-1.551, 5.945, 7.527], [-12.41, 11.744, 7.847], [-9.308, 11.744, 7.847], [-9.308, 4.449, 7.847], [-6.205, 4.449, 7.847], [0.001, 4.449, 7.847], [-3.102, 4.449, 7.847], [-10.86, 9.426, 8.99], [-7.757, 9.426, 8.99], [-4.654, 9.426, 8.99], [-1.551, 9.426, 8.99], [-13.963, 9.426, 8.99], [-1.551, 2.131, 8.99], [-12.411, 7.919, 9.308], [-9.308, 7.919, 9.308], [-6.206, 7.919, 9.308], [-3.103, 7.919, 9.308], [0.0, 0.624, 9.308], [0.0, 7.919, 9.308], [-10.86, 13.718, 9.65], [-10.861, 6.418, 9.651], [-7.755, 6.419, 9.649], [-4.656, 6.42, 9.645], [1.551, 6.418, 9.662], [-1.552, 6.416, 9.646], [-12.412, 11.431, 10.818], [-9.297, 11.399, 10.793], [-6.205, 11.411, 10.804], [-6.224, 4.098, 10.778], [0.002, 4.118, 10.822], [-3.109, 4.095, 10.792], [-10.86, 9.93, 11.134], [-7.744, 9.919, 11.151], [-4.664, 9.908, 11.151], [-4.659, 2.611, 11.129], [-13.964, 9.922, 11.129], [-1.551, 2.607, 11.128], [-12.412, 8.405, 11.448], [-9.31, 8.403, 11.424], [-6.209, 8.39, 11.476], [-3.101, 8.39, 11.448], [-0.003, 1.094, 11.489], [-0.008, 8.37, 11.486], [-10.839, 13.404, 12.61], [-10.863, 6.097, 12.64], [-7.765, 6.087, 12.637], [-4.684, 6.075, 12.587], [1.544, 6.141, 12.799], [-1.574, 6.051, 12.612], [-12.379, 11.969, 13.015], [-9.301, 11.934, 12.956], [-9.303, 4.66, 12.986], [-6.218, 4.636, 12.939], [-0.015, 4.62, 13.016], [-3.133, 4.629, 12.982], [-10.846, 10.45, 13.207], [-7.71, 10.47, 13.233], [-4.651, 10.451, 13.235], [-4.678, 3.157, 13.195], [-13.934, 10.481, 13.186], [-1.597, 3.114, 13.206], [-0.517, 7.99, 14.561], [-3.354, 5.283, 15.217], [-5.984, 10.329, 15.893], [-6.2, 7.89, 14.516], [-9.6, 5.847, 15.362], [-11.894, 12.495, 15.305], [-10.66, 9.384, 15.984], [-15.3, 8.313, 14.647], [-0.121, 4.642, 15.372], [-2.288, 2.65, 15.883], [-3.314, 7.994, 14.259], [-6.643, 5.24, 15.354], [-2.401, 10.062, 15.812], [-9.129, 8.19, 14.215], [-12.344, 7.984, 14.329], [-9.064, 11.65, 15.52], [-13.347, 10.184, 15.874], [-14.019, 14.111, 15.86], [-1.784, 1.008, 18.077], [-2.399, 4.336, 18.019], [-6.952, 3.548, 17.998], [-3.245, 7.692, 17.409], [-7.549, 6.732, 17.629], [-12.152, 5.971, 17.782], [-8.355, 9.972, 17.884], [-12.766, 9.017, 18.128], [-13.614, 12.324, 17.949], [-4.261, 2.222, 18.113], [-4.969, 5.485, 17.736], [-9.582, 4.757, 17.994], [-5.752, 8.738, 18.079], [-10.102, 7.782, 18.05], [-14.786, 7.097, 17.624], [-10.997, 11.303, 17.877], [-15.416, 10.223, 17.816], [-0.681, 6.445, 17.687], [-0.902, 7.912, 20.269], [-4.694, 3.86, 20.269], [-6.073, 10.344, 20.269], [-5.384, 7.102, 20.269], [-9.866, 6.291, 20.269], [-11.245, 12.775, 20.269], [-10.555, 9.533, 20.269], [-15.037, 8.723, 20.269], [-0.212, 4.67, 20.269], [-2.108, 2.644, 20.269], [-2.798, 5.886, 20.269], [-7.28, 5.075, 20.269], [-3.488, 9.128, 20.269], [-7.969, 8.318, 20.269], [-12.451, 7.507, 20.269], [-8.659, 11.56, 20.269], [-13.141, 10.749, 20.269], [-13.83, 13.991, 20.269], [-1.764, 1.023, 22.594], [-2.453, 4.265, 22.594], [-6.935, 3.454, 22.594], [-3.143, 7.507, 22.594], [-7.625, 6.696, 22.594], [-12.106, 5.886, 22.594], [-8.314, 9.938, 22.594], [-12.796, 9.128, 22.594], [-13.486, 12.37, 22.594], [-4.35, 2.238, 22.594], [-5.039, 5.481, 22.594], [-9.521, 4.67, 22.594], [-5.728, 8.723, 22.594], [-10.21, 7.912, 22.594], [-14.692, 7.102, 22.594], [-10.9, 11.154, 22.594], [-15.382, 10.344, 22.594], [-0.557, 6.291, 22.594]]}, "structure_relaxed_by_DFT": {"cell_angstrom": [[3.103, 7.295, 0.0], [-15.514, 7.295, 0.0], [0.0, 0.0, 28.094]], "elements": ["Ta", "Ta", "Ta", "Ta", "Ta", "Ta", "C", "C", "C", "C", "C", "C", "Ta", "Ta", "Ta", "Ta", "Ta", "Ta", "Ta", "Ta", "Ta", "Ta", "Ta", "Ta", "C", "C", "C", "C", "C", "C", "Ta", "Ta", "Ta", "Ta", "Ta", "Ta", "Ta", "Ta", "Ta", "Ta", "Ta", "Ta", "C", "C", "C", "C", "C", "C", "Ta", "Ta", "Ta", "Ta", "Ta", "Ta", "Ta", "Ta", "Ta", "Ta", "Ta", "Ta", "C", "C", "C", "C", "C", "C", "Ta", "Ta", "Ta", "Ta", "Ta", "Ta", "Ta", "Ta", "Ta", "Ta", "Ta", "Ta", "C", "C", "C", "C", "C", "C", "Ta", "Ta", "Ta", "Ta", "Ta", "Ta", "Mg", "Mg", "Mg", "Mg", "Mg", "Mg", "Mg", "Mg", "Mg", "Ag", "Ag", "Ag", "Ag", "Ag", "Ag", "Ag", "Ag", "Ag", "Mg", "Mg", "Mg", "Mg", "Mg", "Mg", "Mg", "Mg", "Mg", "Ag", "Ag", "Ag", "Ag", "Ag", "Ag", "Ag", "Ag", "Ag", "Mg", "Mg", "Mg", "Mg", "Mg", "Mg", "Mg", "Mg", "Mg", "Ag", "Ag", "Ag", "Ag", "Ag", "Ag", "Ag", "Ag", "Ag", "Mg", "Mg", "Mg", "Mg", "Mg", "Mg", "Mg", "Mg", "Mg", "Ag", "Ag", "Ag", "Ag", "Ag", "Ag", "Ag", "Ag", "Ag"], "positions_angstrom": [[-10.859, 12.717, 5.5], [-10.859, 5.422, 5.5], [-7.756, 5.422, 5.5], [-4.653, 5.422, 5.5], [1.553, 5.422, 5.5], [-1.55, 5.422, 5.5], [-12.41, 11.224, 5.597], [-9.307, 11.224, 5.597], [-6.204, 11.224, 5.597], [-6.204, 3.929, 5.597], [0.001, 3.929, 5.597], [-3.102, 3.929, 5.597], [-10.858, 9.789, 6.101], [-7.756, 9.789, 6.101], [-4.653, 9.789, 6.101], [-4.653, 2.494, 6.101], [-13.961, 9.789, 6.101], [-1.55, 2.494, 6.101], [-12.411, 7.457, 7.158], [-9.308, 7.457, 7.158], [-6.205, 7.457, 7.158], [-3.102, 7.457, 7.158], [0.001, 0.162, 7.158], [0.001, 7.457, 7.158], [-10.859, 13.24, 7.527], [-10.859, 5.945, 7.527], [-7.756, 5.945, 7.527], [-4.653, 5.945, 7.527], [1.552, 5.945, 7.527], [-1.551, 5.945, 7.527], [-12.41, 11.744, 7.847], [-9.308, 11.744, 7.847], [-9.308, 4.449, 7.847], [-6.205, 4.449, 7.847], [0.001, 4.449, 7.847], [-3.102, 4.449, 7.847], [-10.86, 9.426, 8.99], [-7.757, 9.426, 8.99], [-4.654, 9.426, 8.99], [-1.551, 9.426, 8.99], [-13.963, 9.426, 8.99], [-1.551, 2.131, 8.99], [-12.411, 7.919, 9.308], [-9.308, 7.919, 9.308], [-6.206, 7.919, 9.308], [-3.103, 7.919, 9.308], [0.0, 0.624, 9.308], [0.0, 7.919, 9.308], [-10.857, 13.711, 9.626], [-10.861, 6.413, 9.628], [-7.757, 6.413, 9.623], [-4.653, 6.414, 9.622], [1.552, 6.413, 9.637], [-1.553, 6.413, 9.622], [-12.417, 11.425, 10.784], [-9.3, 11.4, 10.772], [-6.208, 11.409, 10.777], [-6.225, 4.104, 10.756], [0.002, 4.119, 10.787], [-3.115, 4.099, 10.765], [-10.862, 9.922, 11.112], [-7.748, 9.915, 11.125], [-4.662, 9.906, 11.118], [-4.668, 2.614, 11.102], [-13.965, 9.922, 11.101], [-1.557, 2.611, 11.104], [-12.418, 8.404, 11.428], [-9.305, 8.401, 11.41], [-6.206, 8.381, 11.446], [-3.1, 8.388, 11.432], [-0.004, 1.096, 11.459], [-0.012, 8.372, 11.459], [-10.849, 13.394, 12.583], [-10.872, 6.089, 12.625], [-7.777, 6.08, 12.607], [-4.7, 6.071, 12.57], [1.539, 6.142, 12.772], [-1.581, 6.037, 12.576], [-12.394, 11.956, 12.989], [-9.301, 11.914, 12.941], [-9.311, 4.647, 12.988], [-6.231, 4.622, 12.939], [-0.016, 4.607, 12.989], [-3.144, 4.611, 12.956], [-10.861, 10.456, 13.178], [-7.704, 10.456, 13.202], [-4.661, 10.441, 13.192], [-4.68, 3.15, 13.162], [-13.943, 10.48, 13.157], [-1.594, 3.105, 13.178], [-0.497, 7.983, 14.484], [-3.367, 5.261, 15.181], [-5.867, 10.342, 15.866], [-6.243, 7.89, 14.476], [-9.633, 5.838, 15.347], [-11.912, 12.48, 15.271], [-10.674, 9.405, 15.941], [-15.295, 8.279, 14.58], [-0.15, 4.654, 15.335], [-2.319, 2.644, 15.845], [-3.32, 7.974, 14.243], [-6.637, 5.207, 15.311], [-2.391, 10.032, 15.775], [-9.174, 8.163, 14.171], [-12.361, 7.979, 14.28], [-9.127, 11.734, 15.412], [-13.37, 10.178, 15.833], [-14.026, 14.088, 15.818], [-1.766, 0.998, 18.029], [-2.395, 4.334, 17.976], [-6.916, 3.551, 17.966], [-3.208, 7.677, 17.371], [-7.535, 6.72, 17.574], [-12.118, 5.957, 17.736], [-8.329, 9.991, 17.791], [-12.765, 9.02, 18.086], [-13.608, 12.308, 17.912], [-4.25, 2.212, 18.08], [-4.947, 5.497, 17.711], [-9.544, 4.758, 17.988], [-5.731, 8.724, 18.042], [-10.08, 7.791, 18.006], [-14.772, 7.076, 17.632], [-10.979, 11.316, 17.843], [-15.417, 10.208, 17.766], [-0.648, 6.417, 17.749], [-0.904, 7.911, 20.225], [-4.696, 3.858, 20.225], [-6.076, 10.342, 20.225], [-5.386, 7.1, 20.225], [-9.868, 6.29, 20.225], [-11.247, 12.774, 20.225], [-10.557, 9.532, 20.225], [-15.039, 8.721, 20.225], [-0.215, 4.668, 20.225], [-2.111, 2.642, 20.225], [-2.8, 5.884, 20.225], [-7.282, 5.074, 20.225], [-3.49, 9.126, 20.225], [-7.972, 8.316, 20.225], [-12.454, 7.505, 20.225], [-8.661, 11.558, 20.225], [-13.143, 10.748, 20.225], [-13.833, 13.99, 20.225], [-1.766, 1.021, 22.549], [-2.456, 4.263, 22.549], [-6.937, 3.453, 22.549], [-3.145, 7.505, 22.549], [-7.627, 6.695, 22.549], [-12.109, 5.884, 22.549], [-8.316, 9.937, 22.549], [-12.798, 9.126, 22.549], [-13.488, 12.368, 22.549], [-4.352, 2.237, 22.549], [-5.041, 5.479, 22.549], [-9.523, 4.668, 22.549], [-5.731, 8.721, 22.549], [-10.213, 7.911, 22.549], [-14.694, 7.1, 22.549], [-10.902, 11.153, 22.549], [-15.384, 10.342, 22.549], [-0.559, 6.29, 22.549]]}, "work_of_adhesion_is_capped": "The calculated work to part is larger than the metal's own work of cohesion, so the work of adhesion is the latter. The work to part is the interface's, and a margin of under about 0.1 J/m² doesn't settle which would break first.", "notes_on_the_results": {"warnings": ["The first layer's atoms have moved sideways against one another by 0.9 Å in rms, so that layer has turned or rearranged under the rest of the film, and the results are for that structure. In PET-MAD this placing takes 2.24 J/m² to part, against a median of 2.16 for all 16.", "The first layer has been pulled out of shape. For 2 of its 9 Ag, the nearest atom of the film's other layers is 3.96 to 3.97 Å away, against 2.85 Å as it was laid. Parting the film just behind that layer wasn't calculated.", "Relaxed from where they part, the two sides would give 2.61 J/m². The work to part is less, since a side lies lower when it's relaxed as it was first made.", "In every placing that PET-MAD tried, some atom left its layer, so this interface is not abrupt."]}, "run_times": ["search of a film's placings with PET-MAD (162 atoms): 136 s on 16 vCPUs (AMD EPYC).", "r²SCAN+rVV10 relaxation of a slab, 6 runs (72 to 162 atoms): 83 to 1,242 s each on 16 vCPUs (AMD EPYC, Intel Xeon)."]}